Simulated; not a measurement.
{"formula": "Tm4(Te4O10)(SO4)4", "space_group": "P-1", "property": "Bader charges", "method": {"name": "r²SCAN, with Bader's analysis of the density", "program": "our DFT code", "known_error": "In our tests on ten compounds of lanthanides with 4f in the core, our DFT code's charge on the lanthanide was 0.03 to 0.08 e higher than VASP's, and no other element's differed by more."}, "notes": ["Sites are numbered by element in the order of the structure's list, and are given only where an element's atoms differ by 0.05 e or more.", "A Bader charge is not an oxidation state: in a salt it's usually smaller, and in an alloy it also counts how the atoms share the space.", "Our own script averages the atoms' charges, and gives any maximum of the density on a bond between two like atoms of a non-metal or metalloid to those atoms.", "The values leave out spin–orbit coupling.", "The remaining notes are on the crystal's structure and ground state.", "Tm is calculated as trivalent, with its 4f electrons held in the core, so their moment and levels are left out. Its PAW file is pslibrary's, regenerated with an added f projector that was set by agreement with VASP.", "Tm's empty 4f level may really lie below the conduction band, and narrow the gap.", "The gap in r²SCAN is usually too narrow, unless a real 4f level lies inside it.", "The ground state's values with spin–orbit coupling are our DFT code's without it, plus the changes that VASP finds in r²SCAN, since our DFT code can't add it with our PAW files that hold 4f electrons in the core."], "values": {"mean_charges_e": {"Tm": 2.34, "Te": 2.43, "S": 4.14, "O": -1.37}, "charges_of_unlike_sites_e": {"O1": -1.44, "O2": -1.25, "O3": -1.44, "O4": -1.44, "O5": -1.44, "O6": -1.45, "O7": -1.44, "O8": -1.27, "O9": -1.27, "O10": -1.45, "O11": -1.24, "O12": -1.25, "O13": -1.44}, "mean_basin_volumes_Å3": {"Tm": 12.3, "Te": 19.6, "S": 3.3, "O": 15.9}}, "structure": {"cell": {"a": 5.354, "b": 8.223, "c": 13.249, "alpha": 88.67, "beta": 87.47, "gamma": 72.76}, "sites": [["Tm", "2i", 0.0958, 0.2303, 0.3793], ["Tm", "2i", 0.2339, 0.2257, 0.8737], ["Te", "2i", 0.4495, 0.573, 0.3641], ["Te", "2i", 0.4581, 0.4447, 0.1164], ["S", "2i", 0.1152, 0.0839, 0.1263], ["S", "2i", 0.2684, 0.0779, 0.6211], ["O", "2i", 0.0526, 0.1891, 0.2185], ["O", "2i", 0.1294, 0.5886, 0.1327], ["O", "2i", 0.1034, 0.9835, 0.8925], ["O", "2i", 0.1505, 0.1667, 0.7147], ["O", "2i", 0.1534, 0.1968, 0.0426], ["O", "2i", 0.1498, 0.9443, 0.5978], ["O", "2i", 0.2172, 0.2068, 0.5383], ["O", "2i", 0.2534, 0.5659, 0.5768], ["O", "2i", 0.3092, 0.4016, 0.332], ["O", "2i", 0.3583, 0.944, 0.1391], ["O", "2i", 0.3898, 0.406, 0.9619], ["O", "2i", 0.4086, 0.419, 0.7727], ["O", "2i", 0.4473, 0.9947, 0.3685]], "relaxed_in": "r²SCAN", "starting_structure": "a measured one from the Crystallography Open Database"}, "ground_state": {"method": "r²SCAN", "program": "our DFT code", "energy_above_hull_meV_per_atom": 0, "magnetic_order_without_4f_moments": "none"}, "run_times": {"this_property": ["Our DFT code, r²SCAN single point with Bader charges (38 atoms, 84 k-points): 54 s on 16 vCPUs (AMD EPYC)."]}}